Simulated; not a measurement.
{"material": "amorphous As₃₅In₁₇Se₄₈", "family": "selector and phase-change alloys", "design": {"base": "Se", "second": "As", "second_percent": 35, "third": "In", "third_percent": 17, "fourth": null, "fourth_percent": 0}, "nominal_atomic_percent": {"As": 35.0, "In": 17.0, "Se": 48.0}, "method": "One cell of this glass, which learned potentials quenched from the melt and DFT then relaxed. One cell's values scatter about the glass's. The melts were cooled under a load, which was chosen to bring six trial glasses near their measured densities. So fast a quench leaves more disorder than a real glass has, and the composition may really crystallise or unmix. VASP then calculated the cells in r²SCAN+rVV10 at one k-point, without spin. A cell counts as relaxed if no force is over 0.15 eV/Å. A learned potential proposes how the ions follow a strain or a field, and directions in which it slides are pinned. That can leave one cell's modulus a fifth too high. The moduli are Voigt's averages, an upper bound. Neighbours are counted within 0.4 Å of the sum of their covalent radii but not across four-membered rings, and their means are over the atoms. The mean bond length averages each kind of bond's median. The formation energy is from the elements' crystals and molecules, whose runs had their own cutoff and k-meshes, with no correction. The electrons' responses are plain r²SCAN's. The spectrum is of independent electrons on a finer mesh, with the empty bands raised by HSE06's shift. Tauc's line is fitted where α is 100,000 to 400,000 per cm. The index is at 1550 nm, from that spectrum alone. The index leaves out the defects' absorption, below the Tauc gap or under 0.25 eV in r²SCAN. A nearly gapless cell's index can be a fifth from the others'.", "check_against_measurements": {"summary": "Against measurements on chalcogenide films and glasses, this method's mean error, and its root-mean-square error in a change, were: density 3% low and 4% (32 cases, and 1 with no value); Young's modulus 14% low and 20% (32 cases); index 7% high and 11% (18 cases); dielectric constant κ 4% high and 24% (8 cases, and 2 with no value); Tauc gap 22% low and 29% (27 cases). Over amorphous materials of all sorts, they were 1% high and 2% for 50 bond lengths, and 1% high and 13% for 53 coordination numbers. Between like materials the Tauc gap did no better than predicting no change. There were too few cases to judge dielectric constant κ. No formation energy or thermal conductivity was compared.", "properties": {"density": {"bar": "met", "least_change_taken_as_resolved": "10%"}, "Young's modulus": {"bar": "missed, with an error in a change of 20%, against a bar of 13% and 44% for predicting no change", "least_change_taken_as_resolved": "22%"}, "refractive index": {"bar": "missed, with an error in a change of 11%, against a bar of 3.5% and 22% for predicting no change", "least_change_taken_as_resolved": "13%"}, "mean bond length": {"bar": "missed, with an error in a change of 2.7% among films, against a bar of 2% and 22% for predicting no change", "least_change_taken_as_resolved": "4%"}, "mean coordination number": {"bar": "missed, with an error in a change of 13% (15% among films), against a bar of 10% and 69% for predicting no change", "least_change_taken_as_resolved": "17%"}}, "failed": {"Tauc gap, between like materials": "an error in a change of 29%, against a bar of 9% and 24% for predicting no change"}}, "atoms_in_the_cell": {"As": 35, "In": 17, "Se": 48}, "density_g_per_cm3": 4.99, "youngs_modulus_gpa": 24.669, "mean_coordination": 3.02, "mean_bond_length_angstrom": 2.567, "formation_energy_ev_per_atom": -0.236, "static_dielectric_constant": 14.446, "refractive_index": 3.038, "tauc_gap_ev": 1.272, "bulk_modulus_gpa": 17.215, "shear_modulus_gpa": 9.78, "electronic_dielectric_constant": 8.553, "hse06_gap_between_levels_at_gamma_ev": 1.539, "failures": [], "structure_from_the_learned_potential": {"cubic_cell_side_angstrom": 14.008, "positions_angstrom": {"As": [[11.738, 7.668, 12.022], [12.866, 9.974, 1.527], [5.204, 5.04, 2.255], [9.453, 10.805, 7.536], [5.403, 8.738, 10.501], [6.125, 9.522, 1.147], [6.126, 11.209, 13.308], [9.499, 4.981, 2.576], [11.087, 11.081, 13.092], [8.345, 8.655, 8.008], [2.863, 7.357, 0.449], [1.635, 10.051, 4.047], [3.19, 9.282, 11.598], [2.569, 12.925, 6.497], [11.249, 5.427, 0.853], [11.32, 3.929, 12.858], [10.671, 8.669, 1.68], [13.47, 12.423, 2.251], [6.051, 13.334, 0.56], [0.268, 9.538, 13.476], [6.835, 12.607, 2.79], [13.955, 1.207, 6.858], [4.033, 10.806, 8.292], [5.558, 0.58, 11.25], [3.636, 11.033, 13.259], [2.902, 0.556, 8.293], [8.918, 3.586, 12.293], [4.824, 6.19, 13.517], [5.268, 0.089, 8.777], [9.966, 8.882, 13.344], [12.411, 13.262, 6.712], [12.715, 9.955, 11.635], [4.621, 11.794, 3.678], [3.664, 9.547, 1.258], [1.317, 0.429, 4.979]], "In": [[7.817, 9.556, 4.387], [1.6, 3.909, 1.268], [1.565, 13.54, 10.362], [2.16, 6.553, 8.724], [10.797, 5.969, 7.68], [12.114, 13.255, 10.362], [4.204, 1.305, 3.186], [10.896, 2.636, 8.489], [13.942, 1.375, 13.006], [7.452, 3.865, 9.195], [13.084, 8.787, 7.07], [6.364, 6.433, 5.639], [8.157, 1.902, 1.639], [3.93, 3.67, 7.098], [3.252, 3.44, 11.432], [12.348, 2.0, 2.377], [13.808, 4.791, 6.472]], "Se": [[13.507, 1.458, 10.343], [8.485, 5.54, 11.021], [10.319, 8.004, 9.175], [2.189, 3.818, 9.093], [8.783, 7.527, 5.865], [11.162, 10.222, 5.966], [8.27, 0.068, 13.903], [0.076, 8.493, 2.935], [12.708, 2.663, 5.423], [5.863, 2.945, 11.404], [6.768, 0.856, 3.668], [6.649, 7.749, 13.581], [12.25, 6.665, 5.591], [11.512, 13.527, 2.949], [2.651, 2.494, 4.908], [12.637, 4.519, 8.913], [0.865, 1.378, 1.599], [0.099, 12.721, 12.475], [13.956, 11.698, 4.463], [13.008, 4.626, 2.261], [1.558, 9.277, 6.265], [4.352, 8.379, 8.313], [13.714, 7.22, 13.371], [9.284, 10.445, 2.384], [5.93, 11.014, 9.739], [4.363, 3.043, 1.168], [2.255, 10.769, 9.93], [0.998, 3.927, 12.749], [9.958, 12.215, 11.319], [10.564, 0.103, 8.0], [6.047, 2.043, 7.591], [9.904, 2.761, 3.438], [9.202, 1.989, 10.457], [13.507, 12.003, 8.465], [2.223, 5.705, 6.175], [5.636, 5.6, 7.995], [4.765, 13.245, 5.614], [4.023, 6.069, 11.254], [9.147, 4.054, 7.059], [3.157, 13.091, 2.309], [7.732, 4.438, 1.021], [5.492, 8.33, 4.151], [11.419, 1.716, 13.805], [5.835, 4.172, 4.402], [2.722, 6.036, 2.522], [13.978, 7.751, 9.318], [7.818, 11.596, 6.007], [3.314, 0.733, 12.133]]}}, "structure_relaxed_by_dft": {"cubic_cell_side_angstrom": 14.067, "positions_angstrom": {"As": [[11.763, 7.746, 12.024], [12.881, 10.146, 1.488], [5.499, 4.871, 2.296], [9.482, 10.941, 7.569], [5.281, 8.835, 10.679], [6.128, 9.472, 1.136], [6.028, 11.133, 13.327], [9.376, 4.946, 2.45], [11.19, 11.166, 13.089], [8.438, 8.75, 8.116], [2.84, 7.308, 0.463], [1.553, 10.072, 4.043], [3.023, 9.296, 11.699], [2.533, 12.984, 6.559], [11.175, 5.46, 0.741], [11.454, 3.961, 12.823], [10.76, 8.717, 1.59], [13.501, 12.571, 2.297], [6.073, 13.273, 0.518], [0.284, 9.572, 13.541], [6.796, 12.449, 2.764], [14.053, 1.357, 6.905], [3.865, 10.764, 8.34], [5.602, 0.6, 11.308], [3.528, 11.002, 13.408], [3.049, 0.557, 8.329], [9.052, 3.627, 12.222], [4.852, 6.148, 13.641], [5.413, 0.053, 8.8], [9.976, 9.007, 13.34], [12.556, 13.437, 6.712], [12.835, 10.016, 11.641], [4.513, 11.74, 3.642], [3.665, 9.463, 1.303], [1.365, 0.529, 5.044]], "In": [[7.856, 9.584, 4.439], [1.743, 3.945, 1.366], [1.587, 13.65, 10.372], [2.132, 6.583, 8.695], [10.838, 6.055, 7.801], [12.236, 13.384, 10.407], [4.337, 1.191, 3.305], [10.991, 2.698, 8.488], [14.039, 1.433, 13.092], [7.489, 3.874, 9.189], [13.041, 8.923, 7.139], [6.365, 6.416, 5.665], [8.279, 1.678, 1.598], [3.943, 3.583, 7.242], [3.301, 3.484, 11.546], [12.382, 2.094, 2.358], [13.823, 4.9, 6.477]], "Se": [[13.639, 1.563, 10.413], [8.605, 5.578, 10.943], [10.545, 8.223, 9.187], [2.204, 3.903, 9.213], [8.772, 7.588, 5.994], [11.17, 10.401, 5.968], [8.334, 13.896, 13.92], [13.887, 8.651, 3.032], [12.758, 2.742, 5.406], [5.917, 2.97, 11.443], [6.915, 0.64, 3.659], [6.706, 7.675, 13.708], [12.228, 6.781, 5.657], [11.514, 13.697, 2.926], [2.796, 2.52, 4.953], [12.723, 4.596, 8.956], [0.864, 1.448, 1.636], [0.086, 12.813, 12.496], [14.033, 11.846, 4.502], [12.9, 4.722, 2.195], [1.489, 9.26, 6.246], [4.312, 8.356, 8.446], [13.642, 7.287, 13.504], [9.261, 10.403, 2.332], [5.75, 11.1, 9.79], [4.416, 2.943, 1.272], [2.123, 10.811, 10.024], [1.1, 4.024, 12.9], [10.072, 12.225, 11.254], [10.692, 0.154, 8.026], [6.172, 1.988, 7.608], [9.864, 2.79, 3.398], [9.307, 1.985, 10.457], [13.675, 12.155, 8.446], [2.237, 5.681, 6.188], [5.619, 5.571, 8.022], [4.744, 13.157, 5.617], [4.169, 6.129, 11.371], [9.218, 4.127, 7.09], [3.125, 13.162, 2.316], [7.613, 4.216, 0.913], [5.516, 8.341, 4.189], [11.461, 1.763, 13.816], [6.187, 4.069, 4.43], [2.67, 6.115, 2.577], [14.04, 7.81, 9.35], [7.816, 11.644, 6.048], [3.357, 0.725, 12.17]]}}, "run_times": ["melt and quench on a learned NEP in LAMMPS, and an anneal on PET-MAD-S 1.6, 6 runs (100 atoms): 1,177 to 1,246 s each on 4 vCPUs (AMD EPYC).", "r²SCAN+rVV10 relaxation in VASP, 6 runs (100 atoms): 423 to 2,032 s each on 16 vCPUs (AMD EPYC, Intel Xeon).", "r²SCAN response to a field in VASP, 4 runs (100 atoms): 1,697 to 2,156 s each on 16 vCPUs (AMD EPYC, Intel Xeon).", "r²SCAN+rVV10 force constants in VASP, 4 runs (100 atoms): 422 to 799 s each on 16 vCPUs (AMD EPYC, Intel Xeon).", "r²SCAN+rVV10 elastic constants in VASP, 6 runs (100 atoms): 598 to 829 s each on 16 vCPUs (AMD EPYC, Intel Xeon).", "HSE06 levels in VASP, 4 runs (100 atoms): 183 to 218 s each on 16 vCPUs (AMD EPYC, Intel Xeon).", "r²SCAN optical spectrum in VASP, 4 runs (100 atoms): 402 to 527 s each on 16 vCPUs (AMD EPYC, Intel Xeon)."]}